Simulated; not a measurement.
{"formula": "InRhO3", "space_group": "Pnma", "property": "surface energy and band edges", "of": {"face": "(0 1 0)", "terminations": ["InO, with O at 1.33 Å beneath it as cut", "O, with Rh at 0.60 Å beneath it as cut"]}, "method": {"name": "r²SCAN on a slab, with HSE06 for the band edges that are marked so", "program": "dft", "known_error": "We haven't tested such a face's values against measurement."}, "notes": ["The surface stress is rough: in our test on one face of a metal, it went from 0.8 to 1.9 N/m with the mesh and the thickness.", "The cut breaks 14.0 In–O (2.15 to 2.37 Å) and 7.0 Rh–O (2.10 Å) bonds per nm², besides 7.0 In–O (2.88 Å) contacts, for the two new faces together.", "The slab's two sides differ, so its energy and stress are their means, and any pair of numbers is in the order of the terminations.", "The slab is bare and stoichiometric. A learned potential (PET-OMat) chose its cut and starting positions, from which r²SCAN relaxed it, with its middle held. A reconstruction may have been missed.", "The remaining notes are on the crystal's structure and ground state.", "A real form can lie above another if it is made at high pressure or temperature. DFT can also misrank two forms, as r²SCAN puts rutile above anatase, and hcp Co above bcc.", "The gap of an oxide of Zn, Cd, In or tetravalent Sn in r²SCAN is often half the real one."], "caution": "Some of these results are doubtful; see the notes after them.", "structure": {"cell": {"a": 5.435, "b": 7.729, "c": 5.255}, "sites": [["In", "4c", 0.0646, 0.25, 0.4744], ["Rh", "4a", 0, 0, 0], ["O", "4c", 0.431, 0.25, 0.6374], ["O", "8d", 0.1983, 0.5775, 0.695]], "relaxed_in": "r²SCAN", "starting_structure": "a calculated one from the Materials Project", "slab": {"atoms": 60, "thickness_A": 23.2, "surface_cell": {"a": 5.25, "b": 5.43, "gamma": 90.0}}}, "values": {"mean_surface_energy_J_per_m2": 1.75, "ionisation_energy_eV": null, "electron_affinity_eV": null, "mean_tensile_surface_stress_averaged_over_directions_N_per_m": 0.6, "outer_atoms_move_out_from_slab_middle_A": [{"In": -0.13, "O": 0.02}, {"O": -0.01}]}, "ground_state": {"method": "r²SCAN", "program": "dft", "energy_above_hull_meV_per_atom": 47, "magnetic_order": "none"}, "notes_on_the_results": {"notes": ["Once relaxed, the slab seems to have an electric field inside, which tilts its levels from one face to the other. So its levels are unreliable, and aren't given as values.", "The slab has no gap, because its faces have states of their own or charge passes between them. Moments or a larger reconstruction could open a gap and lower the energy.", "The surface stress isn't converged with thickness: a thinner slab gives 0.1 N/m.", "The remaining notes are on the crystal's structure and ground state.", "Another structure of this formula, one from the Materials Project in space group P2_1/c, lies 30 meV per atom below the crystal."]}, "run_times": {"this_property": ["The learned potential PET-OMat, first guess at the structure, which DFT may not use (20 atoms): 8 s on 4 vCPUs (Intel Xeon).", "The learned potential PET-OMat, screening and relaxations of candidate slabs, 3 runs (at most 128 atoms): from 2.1 min (1 face) to 13 min (13 faces) on 16 vCPUs (AMD EPYC), summing to 17 min.", "r²SCAN single point, 10 runs: from 19 s (40 atoms, 16 k-points, cell with vacuum) to 2.8 min (60 atoms, 110 k-points, cell with vacuum) on 16 vCPUs (AMD EPYC), summing to 11 min.", "r²SCAN single point, 5 runs: from 23 s (20 atoms, 168 k-points) to 45 s (40 atoms, 12 k-points, cell with vacuum) on 4 vCPUs (AMD EPYC), summing to 2.6 min.", "r²SCAN relaxation in a fixed cell, 7 runs (cell with vacuum): from 24 s (40 atoms, 15 k-points, 6 steps) to 2.1 min (60 atoms, 49 k-points, 7 steps) on 16 vCPUs (AMD EPYC), summing to 6.4 min.", "HSE06 single point with band energies (20 atoms, 64 k-points, bands at 2 k-points): 25 s on 16 vCPUs (AMD EPYC).", "r²SCAN single point with band energies, 2 runs (20 atoms, bands at 1 k-point): 18 s (64 k-points) and 23 s (96 k-points) on 4 vCPUs (AMD EPYC).", "r²SCAN single point with band energies, 2 runs (60 atoms, 24 k-points, bands at 22 k-points, cell with vacuum): 63 to 73 s each on 16 vCPUs (AMD EPYC).", "HSE06 single point, 3 runs (40 atoms, cell with vacuum): from 87 s (9 k-points) to 2.0 min (16 k-points) on 16 vCPUs (AMD EPYC), summing to 5.2 min.", "Together these used 11 vCPU-hours.", "These runs were for 3 cuts of its faces together."]}}